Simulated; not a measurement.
{"formula": "PbMg(SO4)2", "space_group": "C2/m", "property": "Bader charges", "method": {"name": "r²SCAN, with Bader's analysis of the density", "program": "our DFT code", "known_error": "In our tests on over 100 crystals, our DFT code's and VASP's mean charges of an element differed by 0.01 e in the median, and by about 0.3 e at most, in perchlorates, where our DFT code's match a calculation with all the electrons."}, "notes": ["A Bader charge is not an oxidation state: in a salt it's usually smaller, and in an alloy it also counts how the atoms share the space.", "Our own script averages the atoms' charges, and gives any maximum of the density on a bond between two like atoms of a non-metal or metalloid to those atoms.", "The values leave out spin–orbit coupling.", "The remaining notes are on the crystal's structure and ground state.", "The gap in r²SCAN is typically 20 to 30% too narrow, by our tests.", "With spin–orbit coupling a gap in r²SCAN is usually too narrow, so it needn't be nearer the real one than the gap without."], "values": {"mean_charges_e": {"Pb": 1.6, "Mg": 1.79, "S": 4.11, "O": -1.45}, "mean_basin_volumes_Å3": {"Pb": 21.8, "Mg": 4.6, "S": 3.5, "O": 15.5}}, "structure": {"cell": {"a": 8.229, "b": 5.221, "c": 7.442, "beta": 93.37}, "sites": [["Pb", "2a", 0, 0, 0], ["Mg", "2c", 0, 0, 0.5], ["S", "4i", 0.3654, 0, 0.7209], ["O", "4i", 0.2363, 0, 0.5795], ["O", "4i", 0.3056, 0, 0.9049], ["O", "8j", 0.031, 0.2679, 0.2965]], "relaxed_in": "r²SCAN", "starting_structure": "a calculated one, made by putting other elements into a structure from the Materials Project or the Crystallography Open Database and relaxing it with the learned potential PET-OMat"}, "ground_state": {"method": "r²SCAN", "program": "our DFT code", "energy_above_hull_meV_per_atom": 0, "magnetic_order": "none"}, "run_times": {"this_property": ["Our DFT code, r²SCAN single point with Bader charges (12 atoms, 256 k-points): 41 s on 4 vCPUs (Intel Xeon)."]}}